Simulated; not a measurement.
{"material": "V₃Sb on BAs(001)", "family": "metallic compounds on III–V and II–VI semiconductors", "design": {"semiconductor": "BAs", "face": "(001)", "contact": "V3Sb"}, "name": "V₃Sb on BAs(001)", "semiconductor": "BAs", "semiconductor_face": "(001)", "contact": "V3Sb", "contact_structure": "relaxed from COD 1538993", "contact_space_group": "Pm-3n", "spin": "none, so any magnetic order is left out", "terminating_element": null, "segregated_element": null, "method": "Periodic cells of alternating semiconductor and contact, each with two interfaces and its own orientation of the contact, which takes the strain. The learned potential PET-MAD chose each cell's endings and arrangement. Our DFT code then relaxed all but the semiconductor's middle in r²SCAN (PAW, 480 eV). A barrier joins r²SCAN's Fermi level to the bulk's HSE06 band edges through the electrostatic potential in that middle, with spin–orbit coupling in the valence edge. It and the interface energy are means of the cell's two interfaces. The interface energy is against the bulk semiconductor and the strained contact, whose strain energy is the learned potential's, at the chemical potentials given, which are in the middle of any range that is left free, and against the pure element for any added atoms. That with no reservoir has each cell at the potentials that favour it least, of those that the two crystals allow. A relaxation has settled once its forces are under 0.12 eV/Å and the next step promises under 0.03 eV, or once they are under 0.35 eV/Å and two steps have gained under 0.03 eV.", "check_against_measurements": {"summary": "This method failed its comparison with measurements on such contacts. Against 47 published barriers of cleanly laid contacts on III–V crystals, nearly all pure metals and two on an antimony-covered face, it was 0.30 eV off (root mean square), and 0.19 eV too low on average. The difference between two contacts on one crystal was 0.22 eV off, which is worse than the 0.17 eV of predicting none, though the difference between two semiconductors under one metal did beat that. These compounds, the ordered alloys and interface energies are unchecked. So these values are this method's, and aren't known to be a real contact's.", "properties": {}}, "notes": ["with one cell, the barrier is that of the arrangement found, and another search could give a different one", "arsenic's chemical potential is against its layers as r²SCAN relaxed them, which lie much further apart than in grey arsenic", "every interface is clean and at 0 K; the search lets the outer 3 to 4 Å of each crystal mix, which for a reactive metal can take up most or all of the contact, as that may be only 11 Å thick", "the search is short and can miss the lowest arrangement, and the barriers have no image lowering or band bending", "the k-mesh is shifted to leave out the zone's centre, so states at a band's very edge aren't sampled; a negative barrier means that the Fermi level lies in the band, and its size is rough", "VASP supplied the band edges' small steps from the k-mesh to the true extrema, and the spin–orbit shift"], "caution": "Some of these results are doubtful; see the notes after them.", "electron_barrier_eV": 1.11, "hole_barrier_eV": 0.65, "hse06_band_gap_eV": 1.76, "interface_energy_J_per_m2": 1.29, "interface_energy_with_no_reservoir_J_per_m2": 1.39, "values_are": "means over the cells", "cells_without_a_result": 0, "barrier_standard_error_eV": 0.2, "barrier_standard_error_is": "from the difference between a cell's two interfaces", "chemical_potentials_against_the_elements_eV": {"B": -0.1, "As": -0.1, "V": -0.19, "Sb": -0.56}, "cells": [{"contact_face": "(100)", "contact_strains_percent": [-2.4, -2.4], "area_angstrom2": 45.8, "formula": "As38B32Sb10V30", "electron_barrier_eV": 1.11, "hole_barrier_eV": 0.65, "interface_energy_J_per_m2": 1.29, "rough_electron_barriers_at_the_semiconductors_upper_and_lower_faces_from_the_field_in_its_middle_eV": [0.91, 1.31], "k_mesh": [4, 4, 1], "largest_force_eV_per_angstrom": 0.105, "relaxation_settled": true, "thickest_mixed_layer_angstrom": 0.0, "contact_atoms": 40, "contact_atoms_over_3.6_angstrom_from_the_semiconductors": 28, "structure_from_the_learned_potential": {"lattice_angstrom": [[6.769, 0.0, 0.0], [0.0, 6.769, 0.0], [-2.003, -2.811, 35.184]], "species": ["V", "V", "V", "V", "V", "V", "Sb", "Sb", "V", "V", "As", "As", "As", "As", "As", "As", "B", "B", "B", "B", "As", "As", "As", "As", "B", "B", "B", "B", "As", "As", "As", "As", "B", "B", "B", "B", "As", "As", "As", "As", "B", "B", "B", "B", "As", "As", "As", "As", "B", "B", "B", "B", "As", "As", "As", "As", "B", "B", "B", "B", "As", "As", "As", "As", "B", "B", "B", "B", "As", "As", "As", "As", "B", "B", "B", "B", "As", "As", "As", "As", "V", "V", "V", "V", "Sb", "Sb", "V", "V", "V", "V", "Sb", "Sb", "V", "V", "V", "V", "V", "V", "Sb", "Sb", "V", "V", "V", "V", "V", "V", "Sb", "Sb", "V", "V"], "cartesian_positions_angstrom": [[6.05, 2.06, -14.088], [2.665, 5.444, -14.088], [0.126, 4.583, -13.066], [3.511, 1.199, -13.066], [1.76, 2.949, -12.985], [5.144, 6.333, -12.985], [0.969, 0.352, -12.702], [4.354, 3.736, -12.702], [6.096, 2.039, -11.527], [2.711, 5.424, -11.527], [0.736, 3.975, -10.804], [4.12, 0.59, -10.804], [3.357, 4.716, -9.052], [6.742, 1.332, -9.052], [3.393, 2.102, -8.869], [0.009, 5.486, -8.87], [5.043, 5.067, -7.816], [1.658, 1.682, -7.816], [5.095, 1.7, -7.765], [1.71, 5.084, -7.766], [5.024, 6.766, -6.588], [1.639, 3.382, -6.587], [5.132, 3.392, -6.582], [1.747, 0.008, -6.582], [3.384, 3.38, -5.417], [3.384, 6.775, -5.348], [-0.001, 3.391, -5.348], [-0.001, 6.765, -5.417], [3.382, 5.069, -4.19], [3.388, 1.703, -4.185], [0.004, 5.088, -4.186], [-0.002, 1.684, -4.19], [5.077, 1.692, -2.992], [5.077, 5.077, -2.992], [1.692, 1.692, -2.992], [1.692, 5.077, -2.992], [5.077, 3.384, -1.795], [5.077, 6.769, -1.795], [1.692, 3.384, -1.795], [1.692, 6.769, -1.795], [0.0, 6.769, -0.598], [0.0, 3.384, -0.598], [3.384, 6.769, -0.598], [3.384, 3.384, -0.598], [0.0, 1.692, 0.598], [0.0, 5.077, 0.598], [3.384, 1.692, 0.598], [3.384, 5.077, 0.598], [1.692, 5.077, 1.795], [1.692, 1.692, 1.795], [5.077, 5.077, 1.795], [5.077, 1.692, 1.795], [1.692, 6.769, 2.992], [1.692, 3.384, 2.992], [5.077, 6.769, 2.992], [5.077, 3.384, 2.992], [3.384, 3.384, 4.185], [3.384, 6.767, 4.189], [-0.0, 3.382, 4.188], [-0.001, 6.768, 4.185], [3.375, 5.072, 5.385], [3.394, 1.695, 5.381], [0.009, 5.079, 5.38], [-0.01, 1.688, 5.385], [5.08, 5.074, 6.541], [1.696, 1.689, 6.541], [1.686, 5.076, 6.612], [5.071, 1.691, 6.613], [5.066, 6.712, 7.769], [1.682, 3.328, 7.768], [1.699, 0.055, 7.775], [5.083, 3.44, 7.775], [3.367, 3.404, 8.942], [6.752, 0.02, 8.942], [3.388, 6.751, 9.022], [0.003, 3.366, 9.021], [3.773, 1.734, 10.09], [0.389, 5.118, 10.089], [3.048, 5.041, 10.204], [6.432, 1.656, 10.205], [1.51, 5.125, 12.371], [4.895, 1.74, 12.372], [3.162, 3.508, 12.388], [6.547, 0.123, 12.388], [5.677, 4.305, 12.403], [2.293, 0.92, 12.403], [0.664, 2.668, 13.557], [4.049, 6.052, 13.557], [6.565, 5.164, 14.852], [3.181, 1.78, 14.852], [2.353, 4.338, 14.84], [5.738, 0.953, 14.84], [4.882, 3.483, 14.881], [1.497, 0.098, 14.881], [4.044, 6.026, 16.05], [0.659, 2.641, 16.05], [4.897, 1.784, 17.305], [1.512, 5.168, 17.305], [5.735, 4.332, 17.348], [2.351, 0.947, 17.348], [3.187, 3.494, 17.302], [6.571, 0.109, 17.302], [4.041, 6.023, 18.57], [0.656, 2.638, 18.57], [6.554, 5.153, 19.871], [3.169, 1.768, 19.871], [2.356, 4.324, 19.742], [5.74, 0.94, 19.742], [4.912, 3.509, 19.868], [1.528, 0.124, 19.868]]}, "structure_relaxed_in_r2scan": {"lattice_angstrom": [[6.769, 0.0, 0.0], [0.0, 6.769, 0.0], [-1.934, -2.865, 35.29]], "species": ["V", "V", "V", "V", "V", "V", "Sb", "Sb", "V", "V", "As", "As", "As", "As", "As", "As", "B", "B", "B", "B", "As", "As", "As", "As", "B", "B", "B", "B", "As", "As", "As", "As", "B", "B", "B", "B", "As", "As", "As", "As", "B", "B", "B", "B", "As", "As", "As", "As", "B", "B", "B", "B", "As", "As", "As", "As", "B", "B", "B", "B", "As", "As", "As", "As", "B", "B", "B", "B", "As", "As", "As", "As", "B", "B", "B", "B", "As", "As", "As", "As", "V", "V", "V", "V", "Sb", "Sb", "V", "V", "V", "V", "Sb", "Sb", "V", "V", "V", "V", "V", "V", "Sb", "Sb", "V", "V", "V", "V", "V", "V", "Sb", "Sb", "V", "V"], "cartesian_positions_angstrom": [[5.938, 2.073, -14.128], [2.554, 5.457, -14.128], [0.015, 4.579, -13.088], [3.399, 1.194, -13.088], [1.644, 2.914, -13.005], [5.029, 6.299, -13.004], [0.843, 0.348, -12.77], [4.228, 3.733, -12.77], [6.053, 2.106, -11.507], [2.669, 5.49, -11.507], [0.729, 3.968, -10.829], [4.114, 0.583, -10.829], [3.371, 4.728, -9.052], [6.756, 1.344, -9.052], [3.42, 2.076, -8.896], [0.036, 5.46, -8.895], [5.057, 5.062, -7.827], [1.673, 1.677, -7.827], [5.113, 1.691, -7.771], [1.729, 5.076, -7.771], [5.04, 6.759, -6.595], [1.655, 3.374, -6.595], [5.139, 3.388, -6.586], [1.755, 0.004, -6.586], [3.393, 3.377, -5.421], [3.396, 6.773, -5.355], [0.011, 3.388, -5.355], [0.008, 6.762, -5.421], [3.384, 5.066, -4.196], [3.391, 1.701, -4.189], [0.006, 5.085, -4.189], [-0.0, 1.681, -4.196], [5.077, 1.692, -2.992], [5.077, 5.077, -2.992], [1.692, 1.692, -2.992], [1.692, 5.077, -2.992], [5.077, 3.384, -1.795], [5.077, 6.769, -1.795], [1.692, 3.384, -1.795], [1.692, 6.769, -1.795], [0.0, 6.769, -0.598], [0.0, 3.384, -0.598], [3.384, 6.769, -0.598], [3.384, 3.384, -0.598], [0.0, 1.692, 0.598], [0.0, 5.077, 0.598], [3.384, 1.692, 0.598], [3.384, 5.077, 0.598], [1.692, 5.077, 1.795], [1.692, 1.692, 1.795], [5.077, 5.077, 1.795], [5.077, 1.692, 1.795], [1.692, 6.769, 2.992], [1.692, 3.384, 2.992], [5.077, 6.769, 2.992], [5.077, 3.384, 2.992], [3.386, 3.389, 4.183], [3.386, 6.772, 4.191], [0.002, 3.388, 4.191], [0.001, 6.774, 4.183], [3.376, 5.076, 5.385], [3.401, 1.705, 5.381], [0.017, 5.09, 5.381], [-0.008, 1.691, 5.385], [5.086, 5.086, 6.533], [1.701, 1.702, 6.534], [1.694, 5.086, 6.621], [5.078, 1.702, 6.62], [5.069, 6.716, 7.775], [1.684, 3.331, 7.776], [1.717, 0.076, 7.778], [5.102, 3.46, 7.778], [3.385, 3.422, 8.931], [6.77, 0.038, 8.931], [3.397, 6.777, 9.049], [0.012, 3.393, 9.049], [3.851, 1.782, 10.093], [0.466, 5.167, 10.093], [2.986, 5.028, 10.188], [6.371, 1.643, 10.188], [1.467, 5.168, 12.491], [4.852, 1.783, 12.491], [3.207, 3.495, 12.456], [6.592, 0.11, 12.456], [5.697, 4.318, 12.51], [2.312, 0.933, 12.51], [0.614, 2.612, 13.624], [3.998, 5.996, 13.624], [6.542, 5.137, 14.96], [3.158, 1.752, 14.96], [2.317, 4.298, 14.907], [5.701, 0.913, 14.907], [4.852, 3.452, 14.934], [1.467, 0.068, 14.934], [4.008, 5.993, 16.133], [0.624, 2.609, 16.133], [4.854, 1.764, 17.361], [1.469, 5.149, 17.361], [5.701, 4.305, 17.425], [2.316, 0.92, 17.425], [3.164, 3.456, 17.365], [6.549, 0.072, 17.365], [3.994, 5.987, 18.635], [0.609, 2.602, 18.635], [6.521, 5.12, 19.949], [3.137, 1.735, 19.949], [2.309, 4.286, 19.808], [5.694, 0.902, 19.807], [4.862, 3.461, 19.903], [1.478, 0.076, 19.903]]}}], "notes_on_the_results": {"notes": ["in cell 1 the two interfaces together are rich in the semiconductor's anions, as the search could choose among a face's endings and add atoms; a real contact with fewer to draw on could have another barrier", "the search could add or remove atoms at the chemical potentials given, as if from a reservoir, and the interface energy includes what that gained; had the two crystals been their only source, with pure elements left over, the same cells would give 1.39 J/m², or less if those elements reacted in turn"]}, "run_times": ["structure search with the learned potential PET-MAD (110 atoms): 740 s on 16 vCPUs (AMD EPYC).", "r²SCAN relaxation in our DFT code (110 atoms): 94 s on 16 vCPUs (AMD EPYC).", "r²SCAN single point in our DFT code (110 atoms): 262 s on 16 vCPUs (AMD EPYC)."]}